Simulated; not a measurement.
{"formula": "Sr11Sb10", "space_group": "I4/mmm", "property": "Bader charges", "method": {"name": "r²SCAN+rVV10, with Bader's analysis of the density", "program": "our DFT code", "known_error": "In our tests on over 100 crystals, our DFT code's and VASP's mean charges of an element differed by 0.01 e in the median, and by about 0.3 e at most, in perchlorates, where our DFT code's match a calculation with all the electrons."}, "notes": ["Sites are numbered by element in the order of the structure's list, and are given only where an element's atoms differ by 0.05 e or more.", "A Bader charge is not an oxidation state: in a salt it's usually smaller, and in an alloy it also counts how the atoms share the space.", "Our own script averages the atoms' charges, and gives any maximum of the density on a bond between two like atoms of a non-metal or metalloid to those atoms.", "Electrons between the atoms, as in an electride, count as an atom's unless the density has a maximum there.", "The values leave out spin–orbit coupling.", "The remaining notes are on the crystal's structure and ground state.", "A real form can lie above another if it is made at high pressure or temperature. DFT can also misrank two forms, as r²SCAN puts rutile above anatase, and hcp Co above bcc."], "caution": "The crystal's structure or ground state is in some doubt; see the notes after the results.", "structure": {"cell": {"a": 12.534, "c": 18.165}, "sites": [["Sr", "4e", 0, 0, 0.3379], ["Sr", "8h", 0.1681, 0.1681, 0], ["Sr", "16n", 0, 0.2518, 0.1886], ["Sr", "16n", 0, 0.3354, 0.3961], ["Sb", "4d", 0, 0.5, 0.25], ["Sb", "4e", 0, 0, 0.1248], ["Sb", "8h", 0.3818, 0.3818, 0], ["Sb", "8i", 0.3512, 0, 0], ["Sb", "16m", 0.2092, 0.2092, 0.3205]], "relaxed_in": "r²SCAN+rVV10", "starting_structure": "a measured one from the Crystallography Open Database"}, "values": {"mean_charges_e": {"Sr": 1.38, "Sb": -1.51}, "charges_of_unlike_sites_e": {"Sb1": -1.99, "Sb2": -2.06, "Sb3": -0.78, "Sb4": -1.93, "Sb5": -1.42}, "mean_basin_volumes_Å3": {"Sr": 21.4, "Sb": 47.8}}, "ground_state": {"method": "r²SCAN+rVV10", "program": "our DFT code", "energy_above_hull_meV_per_atom": 14, "magnetic_order": "ferromagnetic", "kind_of_order_is_decided_in_this_method": false}, "notes_on_the_results": {"notes": ["The remaining notes are on the crystal's structure and ground state.", "Another structure of this formula, one built by analogy with a form of Ba₁₁Sb₁₀, in space group Immm, lies 13 meV per atom below the crystal.", "The magnetic order is undecided, since a rougher run with opposed spins, which are slight within the atomic spheres, ended near or below parallel spins and wasn't followed up. DFT often gives a metal weak moments that the real one lacks, so this one's may not be real."]}, "run_times": {"this_property": ["Our DFT code, r²SCAN+rVV10 single point with Bader charges (42 atoms, 75 k-points, spin-polarised): 3.2 min on 16 vCPUs (AMD EPYC)."]}}